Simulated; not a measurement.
{"material": "amorphous SiO₂/largely crystalline HfO₂ with an oxide layer of 50% Sr and 50% Ta", "family": "dipole layers between amorphous silica and largely crystalline hafnia", "design": {"dopant": "Ta", "codopant": "Sr", "share": 50}, "added_cations_1e14_per_cm2": {"Sr": 3.63, "Ta": 3.63}, "method": "Learned potentials made this structure. NEP89 quenched the two films, and PET-MAD relaxed them, and then, with every mass set to 25 u, melted the middle of the stack at 5000 K, held it at 3200 K for 4.5 ps, cooled it to 1400 K in 9 ps and then to 100 K, and relaxed it. r²SCAN at 500 eV (PAW, Γ point, dipole correction) then relaxed it for up to 12 steps, towards 0.12 eV/Å. Atoms tagged 0 stayed where the potentials put them, and those tagged 2 moved as one body. The undoped stacks' and crystalline oxides' values were calculated beforehand in the DFT code, with the same PAW files. A threshold shift is the vacuum step of a blank, which is the same stack with a layer of HfO₂, less this stack's.", "check_against_measurements": "This method missed its check: for six elements, differences between mean shifts were 0.32 V off, where 0.25 was allowed and predicting no change gives 0.44. That supports a large change's direction, and not its size. The other quantities are unchecked. Measured with Sr alone, in other stacks: the most negative of five caps of unknown dose (Kirsch et al., Applied Physics Letters, 2008), whose shifts were 0.25 to 0.6 V in size (Sivasubramani et al., VLSI Symposium 2007).", "limits": "There is no silicon channel, gate metal or fixed charge, and the layer was put at the interface by hand. The potentials have no explicit long-range electrostatics. PET-MAD's energies favour large dipoles more than r²SCAN's do, so it probably exaggerates differences between layers. The slab's free faces can set its gap. The melt's height is fixed by an assumed volume for each oxide, which the added thickness mostly repeats.", "note": "This is one small glass. Its step scatters from glass to glass by 0.6 to 1.2 V, depending on the layer, so only the mean of many is a prediction. A state's shares are as the DFT code divides it among the atoms, and another division would give other shares.", "zero_of_the_shifts": "The blank only adds HfO₂ to HfO₂, which should shift nothing, yet its vacuum step lies 0.26 ± 0.05 V from that of the stack with no layer, for an unknown cause. So the zero of these shifts is unsure by about that much, and those from the blank were mostly more negative than the measured ones.", "threshold_shift_of_all_cells_V": {"mean": -0.627, "standard_error": 0.074, "cells": 128, "mean_from_the_stack_with_no_layer": -0.362}, "r2SCAN": {"vacuum_step_hafnia_less_silica_eV": -0.411, "slab_gap_eV": 2.95, "highest_filled_state_shares": {"Si": 0.0, "O": 0.95, "Hf": 0.05, "Sr": 0.0, "Ta": 0.0}, "lowest_empty_state_shares": {"Si": 0.02, "O": 0.38, "Hf": 0.06, "Sr": 0.0, "Ta": 0.55}, "threshold_shift_V": -1.116, "largest_force_left_eV_per_angstrom": 0.077, "dopants": {"Sr": {"effective_coordination_number": 5.3, "oxygen_bond_angstrom": 2.546, "share_of_its_oxygens_on_Si": 0.36, "share_of_its_oxygens_on_Hf": 0.73}, "Ta": {"effective_coordination_number": 4.78, "oxygen_bond_angstrom": 1.926, "share_of_its_oxygens_on_Si": 0.42, "share_of_its_oxygens_on_Hf": 0.53}}, "Si_O_Si_bridges": 41, "oxygens_on_one_Si": 14, "O_O_bonds": 0}, "structure_from_the_learned_potentials": {"cell_angstrom": [10.5, 10.5, 30.0], "elements": "Si Si O O Si O Si O Si Si O O O O O O Si O O Si O O Si O O O O O Si O O O O Si O O Si Si O O Si O Si Si O O Si Si O O O O O O Si O O O O O O O Si O O Si O Si Si O O Si O O O Hf Hf O Hf Hf O Hf Hf O O O O O O Hf O O O O O O O O O Hf Hf O O O Hf Hf O O O Hf O O O O Hf O Hf O O Hf Hf O Hf Hf Hf Hf O O O O O Hf O Hf O O O O O Hf O O O Hf Sr Sr Ta O Sr O Sr O O Ta O O Ta O O O Ta O O O O O", "tags": "1010111100011110001000011011000000011001111000111010100111000110000100011122122211121221221112212221211211121222212111221211212111222211212111221111111111111111111111", "positions_angstrom": [[0.788, 3.981, 12.009], [3.743, 7.962, 6.463], [6.996, 5.309, 16.024], [6.683, 7.696, 8.358], [7.066, 3.68, 15.981], [1.037, 7.688, 9.855], [7.087, 8.322, 11.135], [2.715, 5.634, 9.539], [7.82, 4.75, 7.516], [2.595, 2.684, 7.793], [5.491, 1.182, 6.63], [3.652, 1.508, 14.374], [3.924, 5.319, 13.204], [6.647, 8.56, 12.678], [6.611, 9.59, 10.213], [7.615, 5.301, 9.035], [2.109, 6.927, 8.773], [10.08, 1.79, 8.629], [6.217, 6.933, 10.75], [6.416, 6.373, 9.243], [4.412, 10.348, 8.592], [3.906, 3.559, 8.112], [4.159, 0.345, 7.055], [9.503, 0.945, 12.781], [8.649, 7.755, 10.8], [9.396, 4.462, 7.353], [2.338, 3.566, 12.208], [4.636, 0.563, 11.109], [6.806, 7.455, 6.746], [1.114, 6.364, 7.641], [6.284, 1.548, 9.126], [2.072, 2.208, 9.229], [2.573, 7.153, 5.611], [4.028, 4.717, 9.233], [5.128, 5.672, 8.58], [0.153, 3.401, 10.652], [9.958, 8.277, 9.916], [6.64, 1.864, 7.56], [7.368, 5.939, 6.491], [10.322, 3.74, 13.396], [2.38, 2.083, 15.247], [9.729, 4.338, 16.396], [10.476, 0.049, 11.837], [9.496, 8.738, 6.818], [3.752, 9.564, 6.163], [1.523, 3.654, 7.119], [5.183, 2.122, 14.215], [0.622, 2.057, 9.856], [4.451, 4.21, 10.709], [0.493, 5.216, 5.423], [8.113, 2.852, 14.948], [6.892, 3.44, 7.283], [2.544, 1.453, 16.716], [9.544, 8.254, 8.38], [1.056, 6.641, 6.049], [0.434, 5.587, 12.096], [9.946, 9.78, 10.536], [0.98, 1.07, 11.115], [3.296, 7.754, 8.028], [2.926, 1.389, 6.902], [8.011, 1.134, 7.163], [8.202, 5.408, 13.022], [3.924, 4.0, 12.21], [10.473, 7.84, 5.866], [5.292, 7.533, 6.131], [9.605, 1.288, 7.135], [10.063, 10.273, 6.753], [5.477, 0.266, 9.806], [0.107, 3.94, 6.415], [7.954, 8.522, 6.276], [10.096, 2.412, 6.027], [9.724, 5.368, 13.246], [2.894, 10.372, 19.511], [7.638, 10.335, 17.42], [2.038, 4.036, 22.76], [8.758, 0.535, 24.142], [10.153, 0.482, 20.444], [4.756, 7.541, 22.566], [3.511, 0.537, 24.151], [6.172, 2.287, 23.041], [9.131, 7.772, 17.058], [3.629, 10.464, 17.491], [4.246, 0.954, 20.573], [10.009, 4.039, 22.556], [0.734, 2.192, 20.842], [10.008, 0.538, 22.559], [4.807, 2.29, 24.518], [5.79, 9.486, 20.833], [4.757, 0.541, 22.564], [0.925, 5.787, 23.041], [5.16, 0.591, 18.658], [1.032, 6.98, 18.607], [4.847, 9.998, 16.023], [10.006, 7.538, 22.556], [2.037, 7.539, 22.761], [7.345, 3.158, 17.494], [10.055, 2.29, 24.516], [7.615, 9.288, 24.565], [7.615, 5.783, 24.57], [6.752, 9.979, 15.628], [6.172, 9.287, 23.043], [2.994, 4.792, 18.826], [0.162, 4.167, 18.763], [2.364, 2.288, 24.577], [1.785, 8.669, 19.412], [9.631, 9.797, 16.976], [5.327, 6.399, 18.244], [2.366, 9.288, 24.576], [0.743, 9.286, 20.974], [3.51, 7.537, 24.153], [7.287, 0.537, 22.75], [4.757, 4.045, 22.566], [2.037, 0.537, 22.763], [6.14, 0.828, 14.123], [0.924, 2.287, 23.045], [6.158, 1.806, 20.67], [9.343, 2.948, 17.822], [6.256, 5.988, 20.892], [10.056, 9.284, 24.516], [8.761, 7.534, 24.142], [1.647, 3.999, 20.198], [7.614, 2.285, 24.564], [7.094, 0.249, 19.518], [5.363, 7.584, 20.218], [0.923, 9.286, 23.044], [10.247, 5.932, 17.419], [7.287, 4.037, 22.751], [0.645, 9.143, 15.691], [8.528, 9.759, 20.458], [2.878, 8.606, 17.534], [7.284, 7.535, 22.758], [3.51, 4.037, 24.152], [10.056, 5.785, 24.513], [8.76, 4.035, 24.14], [1.016, 5.636, 20.984], [6.931, 8.156, 18.886], [4.807, 5.788, 24.528], [10.181, 6.62, 14.282], [2.364, 5.788, 24.572], [3.192, 6.482, 17.877], [3.423, 7.454, 19.788], [8.374, 5.819, 18.4], [4.809, 9.29, 24.522], [6.17, 5.785, 23.049], [4.451, 9.83, 12.921], [8.866, 7.23, 20.528], [0.805, 8.136, 14.202], [2.519, 3.721, 15.164], [5.374, 4.024, 19.704], [5.023, 3.018, 12.874], [6.311, 6.384, 13.808], [0.261, 10.001, 18.585], [4.187, 6.014, 15.972], [2.852, 5.568, 14.889], [2.513, 7.453, 14.042], [0.678, 9.385, 12.799], [7.106, 6.893, 17.433], [3.403, 2.669, 20.411], [1.602, 6.105, 16.261], [8.771, 10.444, 15.042], [9.564, 1.674, 14.582], [6.757, 7.987, 15.836], [0.998, 1.628, 14.531], [5.612, 3.116, 15.437], [8.783, 1.569, 19.313], [9.925, 1.469, 16.596]]}, "structure_after_r2SCAN": {"cell_angstrom": [10.5, 10.5, 30.0], "elements": "Si Si O O Si O Si O Si Si O O O O O O Si O O Si O O Si O O O O O Si O O O O Si O O Si Si O O Si O Si Si O O Si Si O O O O O O Si O O O O O O O Si O O Si O Si Si O O Si O O O Hf Hf O Hf Hf O Hf Hf O O O O O O Hf O O O O O O O O O Hf Hf O O O Hf Hf O O O Hf O O O O Hf O Hf O O Hf Hf O Hf Hf Hf Hf O O O O O Hf O Hf O O O O O Hf O O O Hf Sr Sr Ta O Sr O Sr O O Ta O O Ta O O O Ta O O O O O", "tags": "1010111100011110001000011011000000011001111000111010100111000110000100011122122211121221221112212221211211121222212111221211212111222211212111221111111111111111111111", "positions_angstrom": [[0.921, 3.941, 11.983], [3.743, 7.962, 6.463], [7.227, 5.216, 15.871], [6.683, 7.696, 8.358], [7.258, 3.594, 15.877], [1.051, 7.7, 9.849], [7.136, 8.331, 11.133], [2.721, 5.636, 9.55], [7.82, 4.75, 7.516], [2.595, 2.684, 7.793], [5.491, 1.182, 6.63], [3.886, 1.432, 14.237], [4.102, 5.313, 13.01], [6.764, 8.561, 12.696], [6.625, 9.584, 10.21], [7.615, 5.301, 9.035], [2.109, 6.927, 8.773], [10.08, 1.79, 8.629], [6.251, 6.947, 10.753], [6.416, 6.373, 9.243], [4.412, 10.348, 8.592], [3.906, 3.559, 8.112], [4.159, 0.345, 7.055], [9.623, 0.976, 12.701], [8.688, 7.75, 10.805], [9.396, 4.462, 7.353], [2.471, 3.513, 12.144], [4.657, 0.537, 11.125], [6.806, 7.455, 6.746], [1.114, 6.364, 7.641], [6.284, 1.548, 9.126], [2.072, 2.208, 9.229], [2.573, 7.153, 5.611], [4.028, 4.717, 9.233], [5.128, 5.672, 8.58], [0.204, 3.36, 10.669], [9.973, 8.284, 9.907], [6.64, 1.864, 7.56], [7.368, 5.939, 6.491], [10.477, 3.687, 13.375], [2.641, 2.047, 15.122], [10.043, 4.256, 16.196], [10.531, 0.014, 11.776], [9.496, 8.738, 6.818], [3.752, 9.564, 6.163], [1.523, 3.654, 7.119], [5.416, 2.055, 14.079], [0.635, 2.023, 9.852], [4.55, 4.136, 10.626], [0.493, 5.216, 5.423], [8.298, 2.78, 14.862], [6.892, 3.44, 7.283], [2.836, 1.419, 16.586], [9.544, 8.254, 8.38], [1.056, 6.641, 6.049], [0.576, 5.544, 12.092], [9.92, 9.805, 10.472], [1.064, 0.993, 11.044], [3.296, 7.754, 8.028], [2.926, 1.389, 6.902], [8.011, 1.134, 7.163], [8.334, 5.29, 12.907], [4.064, 3.934, 12.13], [10.473, 7.84, 5.866], [5.292, 7.533, 6.131], [9.605, 1.288, 7.135], [10.063, 10.273, 6.753], [5.483, 0.263, 9.813], [0.107, 3.94, 6.415], [7.954, 8.522, 6.276], [10.096, 2.412, 6.027], [9.84, 5.305, 13.223], [3.277, 10.31, 19.293], [7.918, 10.248, 17.192], [2.474, 3.99, 22.506], [9.194, 0.489, 23.888], [10.534, 0.439, 20.201], [5.192, 7.495, 22.312], [3.947, 0.491, 23.897], [6.608, 2.241, 22.787], [9.451, 7.702, 16.944], [3.977, 10.42, 17.286], [4.62, 0.909, 20.345], [10.444, 3.994, 22.302], [1.131, 2.135, 20.574], [10.443, 0.492, 22.305], [5.243, 2.245, 24.264], [6.183, 9.439, 20.595], [5.193, 0.495, 22.31], [1.36, 5.741, 22.787], [5.522, 0.54, 18.425], [1.377, 6.94, 18.38], [5.167, 9.914, 15.79], [10.442, 7.493, 22.302], [2.473, 7.493, 22.507], [7.573, 3.114, 17.394], [10.491, 2.244, 24.262], [8.051, 9.242, 24.311], [8.05, 5.737, 24.316], [7.074, 9.878, 15.358], [6.608, 9.241, 22.789], [3.323, 4.738, 18.544], [0.48, 4.141, 18.567], [2.8, 2.242, 24.323], [2.142, 8.622, 19.175], [9.915, 9.729, 16.823], [5.653, 6.336, 18.035], [2.801, 9.242, 24.322], [1.134, 9.252, 20.734], [3.945, 7.492, 23.899], [7.722, 0.491, 22.496], [5.193, 3.999, 22.312], [2.473, 0.492, 22.509], [6.392, 0.793, 13.927], [1.36, 2.241, 22.791], [6.537, 1.759, 20.434], [9.603, 2.949, 17.68], [6.654, 5.93, 20.65], [10.492, 9.238, 24.262], [9.196, 7.488, 23.888], [2.028, 3.947, 19.956], [8.049, 2.239, 24.31], [7.451, 0.203, 19.291], [5.721, 7.526, 20.036], [1.359, 9.241, 22.79], [10.581, 5.857, 17.248], [7.723, 3.992, 22.497], [0.915, 9.064, 15.526], [8.919, 9.686, 20.168], [3.221, 8.565, 17.292], [7.719, 7.489, 22.504], [3.945, 3.991, 23.898], [10.492, 5.739, 24.259], [9.196, 3.989, 23.886], [1.472, 5.604, 20.731], [7.274, 8.056, 18.697], [5.242, 5.742, 24.274], [10.245, 6.568, 14.248], [2.8, 5.742, 24.318], [3.554, 6.452, 17.672], [3.788, 7.42, 19.556], [8.691, 5.69, 18.192], [5.244, 9.244, 24.268], [6.606, 5.739, 22.795], [4.504, 9.76, 12.956], [9.261, 7.192, 20.292], [0.934, 8.039, 14.05], [2.81, 3.678, 15.017], [5.774, 3.967, 19.456], [5.206, 3.008, 12.787], [6.464, 6.302, 13.719], [0.641, 9.974, 18.348], [4.466, 6.022, 15.724], [3.081, 5.537, 14.705], [2.646, 7.386, 13.83], [0.715, 9.308, 12.674], [7.44, 6.811, 17.251], [3.797, 2.626, 20.16], [1.846, 6.068, 16.044], [9.097, 10.374, 14.883], [9.816, 1.69, 14.5], [7.122, 7.895, 15.648], [1.253, 1.602, 14.41], [5.808, 3.016, 15.344], [9.124, 1.529, 19.126], [10.157, 1.432, 16.47]]}, "run_times": ["melt and quench of 2 cells with the learned potential PET-MAD, 64 runs (166 atoms): 3,141 to 6,192 s each on 4 vCPUs (AMD EPYC).", "r²SCAN relaxation, 128 runs (166 atoms): 117 to 1,399 s each on 16 vCPUs (AMD EPYC, Intel Xeon).", "HSE06 single point, 4 runs (166 atoms): 472 to 750 s each on 16 vCPUs (AMD EPYC, Intel Xeon)."]}